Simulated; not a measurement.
{"formula": "SrPdGa3", "space_group": "I4mm", "property": "electric field gradients and quadrupole couplings", "method": {"name": "r²SCAN", "program": "our DFT code", "known_error": "In our tests on 74 crystals, 83 quadrupole couplings of various elements lay typically 10% from the measured ones, and within 25% four times in five, though small ones can be far off."}, "notes": ["The gradients are for atoms at rest. Vzz is the tensor's principal value of largest size. A coupling is the size of eQVzz/h, for the isotope's tabulated quadrupole moment Q (Stone, IAEA, INDC(NDS)-0833, 2021). A site's number counts its element's sites in the structure's order.", "The gradient at Pd is what is left of large parts that cancel. In our repeats of gradients over 0.3 × 10²¹ V/m² that passed our other checks, our DFT code's and VASP's sizes differed by over a quarter at 3 of 36 sites of Pd and 12 of 55 of Pt."], "caution": "Some of these results are doubtful; see the notes after them.", "values": {"sites": {"Sr": {"Vzz_1e21_V_per_m2": 3.58, "asymmetry": 0.0, "isotope": "87Sr", "quadrupole_coupling_size_MHz": 26.4, "highest_NQR_line_MHz": 4.4}, "Pd": {"Vzz_1e21_V_per_m2": -1.89, "asymmetry": 0.0, "isotope": "105Pd", "quadrupole_coupling_size_MHz": 30.1, "highest_NQR_line_MHz": 9.03}, "Ga1": {"Vzz_1e21_V_per_m2": -1.29, "asymmetry": 0.0, "Vzz_axis": "along c (towards a neighbouring Pd)", "isotope": "69Ga", "quadrupole_coupling_size_MHz": 5.32, "highest_NQR_line_MHz": 2.66}, "Ga2": {"Vzz_1e21_V_per_m2": 4.35, "asymmetry": 0.71, "Vzz_axis": "at right angles to c", "isotope": "69Ga", "quadrupole_coupling_size_MHz": 18.0, "highest_NQR_line_MHz": 9.72}}}, "structure": {"cell": {"a": 4.354, "c": 10.778}, "sites": [["Sr", "2a", 0, 0, 0], ["Pd", "2a", 0, 0, 0.371], ["Ga", "2a", 0, 0, 0.6061], ["Ga", "4b", 0, 0.5, 0.2506]], "relaxed_in": "r²SCAN", "starting_structure": "a calculated one from the Alexandria database"}, "ground_state": {"method": "r²SCAN", "program": "our DFT code", "energy_above_hull_meV_per_atom": 29, "magnetic_order": "none"}, "notes_on_the_results": {"notes": ["By Löwdin's projections, Ga1's p orbital along the axis of Vzz holds 0.74 electrons, and the two across it 0.72 each on average; Ga2's p orbital along the axis of Vzz holds 0.61 electrons, and the two across it 0.72 each on average. These counts move charge from anions to cations, so they compare only between sites with like neighbours, and to about 0.03 electron. In our tests an imbalance of under 0.2 electron followed the gradient poorly.", "At Sr and Pd, a coarser mesh of k-points may change the gradient by up to a quarter, or by 0.04 × 10²¹ V/m² where it is small.", "The remaining notes are on the crystal's structure and ground state.", "The crystal lies 29 meV per atom above another structure of this formula, one from the Materials Project in space group Cmcm."]}, "run_times": {"this_property": ["Our DFT code, r²SCAN single point with electric field gradients, 2 runs (5 atoms): 33 s (1,944 k-points) and 54 s (4,000 k-points) on 4 vCPUs (Intel Xeon).", "Our DFT code, r²SCAN single point (5 atoms, 864 k-points): 18 s on 4 vCPUs (AMD EPYC).", "Together these used 7.0 vCPU-minutes."]}}